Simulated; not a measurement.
{"material": "amorphous SiO₂/largely crystalline HfO₂ with an oxide layer of 75% Lu and 25% Ca", "family": "dipole layers between amorphous silica and largely crystalline hafnia", "design": {"dopant": "Ca", "codopant": "Lu", "share": 75}, "added_cations_1e14_per_cm2": {"Ca": 1.81, "Lu": 5.44}, "method": "Learned potentials made this structure. NEP89 quenched the two films, and PET-MAD relaxed them, and then, with every mass set to 25 u, melted the middle of the stack at 5000 K, held it at 3200 K for 4.5 ps, cooled it to 1400 K in 9 ps and then to 100 K, and relaxed it. r²SCAN at 500 eV (PAW, Γ point, dipole correction) then relaxed it for up to 12 steps, towards 0.12 eV/Å. Atoms tagged 0 stayed where the potentials put them, and those tagged 2 moved as one body. The undoped stacks' and crystalline oxides' values were calculated beforehand in the DFT code, with the same PAW files. A threshold shift is the vacuum step of a blank, which is the same stack with a layer of HfO₂, less this stack's.", "check_against_measurements": "This method missed its check: for six elements, differences between mean shifts were 0.32 V off, where 0.25 was allowed and predicting no change gives 0.44. That supports a large change's direction, and not its size. The other quantities are unchecked. No measured shift was compared for Ca. No measured shift was compared for Lu.", "limits": "There is no silicon channel, gate metal or fixed charge, and the layer was put at the interface by hand. The potentials have no explicit long-range electrostatics. PET-MAD's energies favour large dipoles more than r²SCAN's do, so it probably exaggerates differences between layers. The slab's free faces can set its gap. The melt's height is fixed by an assumed volume for each oxide, which the added thickness mostly repeats.", "note": "This is one small glass. Its step scatters from glass to glass by 0.6 to 1.2 V, depending on the layer, so only the mean of many is a prediction. A state's shares are as the DFT code divides it among the atoms, and another division would give other shares.", "zero_of_the_shifts": "The blank only adds HfO₂ to HfO₂, which should shift nothing, yet its vacuum step lies 0.26 ± 0.05 V from that of the stack with no layer, for an unknown cause. So the zero of these shifts is unsure by about that much, and those from the blank were mostly more negative than the measured ones.", "threshold_shift_of_all_cells_V": {"mean": -0.442, "standard_error": 0.078, "cells": 128, "mean_from_the_stack_with_no_layer": -0.178}, "r2SCAN": {"vacuum_step_hafnia_less_silica_eV": -1.251, "slab_gap_eV": 4.202, "highest_filled_state_shares": {"O": 0.95, "Si": 0.0, "Hf": 0.04, "Lu": 0.0, "Ca": 0.0}, "lowest_empty_state_shares": {"O": 0.45, "Si": 0.01, "Hf": 0.46, "Lu": 0.05, "Ca": 0.03}, "threshold_shift_V": 0.253, "largest_force_left_eV_per_angstrom": 0.102, "dopants": {"Ca": {"effective_coordination_number": 5.44, "oxygen_bond_angstrom": 2.438, "share_of_its_oxygens_on_Si": 0.33, "share_of_its_oxygens_on_Hf": 0.83}, "Lu": {"effective_coordination_number": 5.32, "oxygen_bond_angstrom": 2.218, "share_of_its_oxygens_on_Si": 0.54, "share_of_its_oxygens_on_Hf": 0.57}}, "Si_O_Si_bridges": 39, "oxygens_on_one_Si": 19, "O_O_bonds": 0}, "structure_from_the_learned_potentials": {"cell_angstrom": [10.5, 10.5, 29.0], "elements": "O O Si Si Si Si O Si O O O Si O O O O O O O O Si Si Si Si O O O O O O O Si O O O O O O Si O Si O O O Si Si Si Si O O Si Si Si O O O Si O O O O O O Si Si Si O O O O O O Hf O O O Hf O Hf O O Hf Hf O Hf O O O O Hf O Hf Hf O O O O O O O O O O O O O O O O Hf O O Hf Hf O Hf O O O O Hf Hf Hf O Hf Hf Hf Hf O O O O O O Hf O O O O Hf Hf O O Hf Lu Lu O O O O Ca O O O O O Lu Lu Lu Ca Lu O O", "tags": "0100001111100111010100100100001000100110110110111110111110110001001100001121112222212221222111221122212121111112122221121212122112112221121121211111111111111111111", "positions_angstrom": [[1.488, 1.186, 7.143], [3.384, 10.21, 12.87], [5.208, 3.607, 6.487], [2.001, 6.512, 8.708], [0.108, 1.765, 7.837], [2.524, 10.424, 6.917], [9.52, 1.239, 11.761], [5.352, 2.616, 13.839], [0.243, 3.492, 11.474], [6.613, 3.092, 12.823], [3.778, 1.236, 10.458], [10.142, 4.735, 8.137], [2.964, 9.984, 8.436], [8.391, 7.15, 9.881], [4.645, 9.336, 10.145], [10.099, 8.971, 10.374], [0.076, 7.246, 5.343], [7.428, 5.831, 14.985], [6.92, 10.474, 6.356], [5.678, 8.292, 12.784], [5.449, 0.636, 6.689], [6.545, 5.991, 6.629], [0.144, 4.665, 12.556], [3.738, 6.014, 6.352], [5.057, 3.62, 8.103], [4.74, 5.635, 10.048], [7.717, 6.801, 5.873], [5.443, 2.107, 6.01], [2.614, 6.814, 5.519], [1.752, 9.341, 5.985], [2.275, 7.174, 10.141], [5.653, 4.68, 9.167], [9.348, 0.839, 7.328], [1.266, 7.563, 7.712], [7.539, 9.268, 11.143], [9.539, 5.99, 7.317], [3.376, 6.123, 7.937], [5.12, 5.113, 12.496], [8.787, 5.766, 10.569], [9.103, 8.836, 6.458], [2.182, 3.494, 17.076], [0.321, 1.75, 9.462], [10.342, 3.314, 7.357], [6.205, 1.7, 14.883], [6.351, 4.397, 11.78], [9.23, 7.217, 6.273], [3.249, 1.07, 11.991], [7.182, 8.926, 12.681], [1.521, 5.036, 13.218], [9.134, 4.644, 9.447], [0.301, 1.907, 11.088], [4.172, 0.146, 9.314], [8.935, 5.232, 14.955], [7.677, 5.328, 11.661], [10.139, 5.988, 11.582], [9.198, 9.048, 15.573], [9.505, 8.042, 14.347], [7.96, 9.428, 8.553], [1.652, 1.364, 11.863], [6.332, 3.715, 10.304], [6.523, 4.466, 6.061], [3.907, 4.44, 5.924], [3.986, 0.092, 6.17], [8.553, 8.794, 9.952], [1.427, 7.761, 6.095], [8.323, 10.082, 7.126], [9.406, 4.316, 13.615], [4.122, 2.156, 12.88], [5.176, 6.732, 6.162], [1.083, 5.178, 8.748], [6.45, 5.825, 8.279], [5.37, 0.556, 8.309], [7.475, 1.13, 19.164], [9.15, 4.237, 16.212], [7.481, 4.341, 21.834], [9.143, 2.858, 18.819], [3.929, 8.558, 13.903], [0.266, 8.671, 13.531], [7.482, 8.122, 23.213], [0.486, 6.875, 21.632], [3.981, 4.347, 21.844], [5.732, 5.458, 22.118], [3.979, 8.125, 23.219], [9.226, 5.732, 19.92], [5.732, 0.214, 22.126], [0.481, 4.346, 21.844], [9.231, 1.576, 23.606], [4.317, 6.89, 17.646], [2.23, 1.581, 23.613], [3.981, 2.877, 23.237], [5.731, 1.578, 23.604], [1.458, 9.464, 18.756], [6.137, 6.507, 16.346], [2.173, 8.114, 19.96], [2.231, 9.273, 23.65], [2.231, 4.026, 23.657], [6.214, 4.624, 17.093], [9.419, 1.315, 15.04], [9.228, 4.021, 23.655], [0.484, 9.6, 21.834], [3.974, 1.628, 21.65], [5.615, 5.425, 19.99], [2.23, 6.831, 23.597], [0.296, 0.68, 17.804], [7.48, 1.623, 21.648], [9.236, 0.548, 20.066], [2.31, 5.589, 19.952], [1.106, 7.462, 17.692], [2.003, 0.548, 19.922], [5.644, 2.697, 16.771], [6.241, 2.777, 18.864], [3.969, 6.876, 21.633], [9.753, 2.389, 16.717], [0.483, 8.123, 23.218], [5.733, 9.269, 23.645], [2.231, 0.219, 22.131], [7.481, 9.596, 21.827], [3.197, 9.441, 17.829], [7.44, 6.743, 17.998], [3.98, 9.6, 21.834], [2.666, 7.054, 16.552], [0.481, 2.876, 23.238], [5.205, 9.454, 18.14], [9.232, 6.826, 23.585], [0.299, 1.834, 19.539], [9.231, 5.457, 22.117], [2.231, 5.463, 22.122], [4.096, 6.689, 19.654], [5.686, 0.333, 19.912], [5.734, 4.023, 23.656], [5.961, 8.646, 16.324], [1.456, 3.243, 18.549], [5.729, 6.829, 23.584], [0.483, 1.628, 21.651], [7.481, 2.874, 23.234], [7.466, 9.634, 18.371], [9.851, 8.352, 19.429], [9.23, 9.266, 23.643], [7.833, 1.559, 17.108], [7.839, 7.947, 19.502], [9.233, 0.213, 22.127], [5.628, 8.131, 19.646], [7.48, 6.87, 21.63], [0.549, 6.687, 19.561], [0.858, 7.885, 11.623], [7.435, 10.272, 15.946], [3.043, 7.382, 12.665], [3.703, 2.902, 17.326], [8.269, 7.877, 13.289], [4.336, 6.723, 15.058], [4.052, 1.975, 19.464], [2.338, 5.048, 16.484], [7.304, 10.265, 13.602], [4.728, 3.674, 14.884], [2.476, 8.636, 15.301], [9.911, 6.541, 14.877], [4.396, 7.457, 10.898], [3.53, 5.174, 13.808], [7.431, 4.618, 18.94], [0.719, 10.278, 15.166], [8.29, 1.641, 13.308], [1.219, 2.67, 16.052], [5.427, 0.725, 17.277]]}, "structure_after_r2SCAN": {"cell_angstrom": [10.5, 10.5, 29.0], "elements": "O O Si Si Si Si O Si O O O Si O O O O O O O O Si Si Si Si O O O O O O O Si O O O O O O Si O Si O O O Si Si Si Si O O Si Si Si O O O Si O O O O O O Si Si Si O O O O O O Hf O O O Hf O Hf O O Hf Hf O Hf O O O O Hf O Hf Hf O O O O O O O O O O O O O O O O Hf O O Hf Hf O Hf O O O O Hf Hf Hf O Hf Hf Hf Hf O O O O O O Hf O O O O Hf Hf O O Hf Lu Lu O O O O Ca O O O O O Lu Lu Lu Ca Lu O O", "tags": "0100001111100111010100100100001000100110110110111110111110110001001100001121112222212221222111221122212121111112122221121212122112112221121121211111111111111111111", "positions_angstrom": [[1.488, 1.186, 7.143], [3.464, 10.574, 12.944], [5.208, 3.607, 6.487], [2.001, 6.512, 8.708], [0.108, 1.765, 7.837], [2.524, 10.424, 6.917], [9.43, 1.413, 11.756], [5.094, 2.959, 13.684], [0.241, 3.627, 11.54], [6.346, 3.538, 12.776], [3.682, 1.293, 10.372], [10.142, 4.735, 8.137], [2.964, 9.984, 8.436], [8.334, 7.224, 9.634], [4.626, 9.396, 10.214], [10.084, 8.952, 10.42], [0.076, 7.246, 5.343], [7.293, 6.212, 14.834], [6.92, 10.474, 6.356], [5.623, 8.487, 12.785], [5.449, 0.636, 6.689], [6.545, 5.991, 6.629], [-0.033, 4.936, 12.419], [3.738, 6.014, 6.352], [5.057, 3.62, 8.103], [4.908, 5.623, 10.226], [7.717, 6.801, 5.873], [5.443, 2.107, 6.01], [2.614, 6.814, 5.519], [1.752, 9.341, 5.985], [2.311, 7.131, 10.157], [5.653, 4.68, 9.167], [9.348, 0.839, 7.328], [1.266, 7.563, 7.712], [7.479, 9.313, 11.05], [9.539, 5.99, 7.317], [3.376, 6.123, 7.937], [4.931, 5.557, 12.56], [8.607, 5.866, 10.398], [9.103, 8.836, 6.458], [1.763, 3.771, 16.635], [0.293, 1.837, 9.471], [10.342, 3.314, 7.357], [5.897, 1.992, 14.708], [6.013, 4.792, 11.607], [9.23, 7.217, 6.273], [3.178, 1.283, 11.915], [7.1, 9.152, 12.601], [1.275, 5.666, 12.948], [9.062, 4.653, 9.399], [0.225, 2.045, 11.087], [4.172, 0.146, 9.314], [8.815, 5.646, 14.852], [7.421, 5.629, 11.473], [9.929, 6.121, 11.382], [9.086, 9.545, 15.421], [9.445, 8.453, 14.3], [7.96, 9.428, 8.553], [1.55, 1.444, 11.877], [6.292, 3.732, 10.324], [6.523, 4.466, 6.061], [3.907, 4.44, 5.924], [3.986, 0.092, 6.17], [8.563, 8.817, 9.932], [1.427, 7.761, 6.095], [8.323, 10.082, 7.126], [9.275, 4.714, 13.53], [3.912, 2.56, 12.64], [5.176, 6.732, 6.162], [1.083, 5.178, 8.748], [6.45, 5.825, 8.279], [5.37, 0.556, 8.309], [7.0, 1.557, 18.916], [8.99, 4.678, 16.118], [7.009, 4.867, 21.612], [8.616, 3.367, 18.727], [3.968, 8.942, 14.019], [0.216, 8.973, 13.439], [7.01, 8.648, 22.991], [0.014, 7.401, 21.409], [3.509, 4.873, 21.621], [5.26, 5.983, 21.895], [3.507, 8.651, 22.996], [8.717, 6.308, 19.702], [5.26, 0.739, 21.903], [0.009, 4.872, 21.621], [8.759, 2.102, 23.383], [3.749, 7.634, 17.455], [1.758, 2.107, 23.391], [3.509, 3.403, 23.015], [5.259, 2.104, 23.381], [1.086, 10.045, 18.467], [5.905, 6.839, 16.059], [1.678, 8.667, 19.719], [1.759, 9.799, 23.428], [1.759, 4.551, 23.434], [5.813, 5.023, 16.842], [9.052, 1.754, 14.824], [8.756, 4.547, 23.433], [0.012, 10.126, 21.611], [3.502, 2.154, 21.428], [5.155, 5.929, 19.756], [1.758, 7.356, 23.374], [-0.176, 1.146, 17.652], [7.008, 2.149, 21.426], [8.774, 1.016, 19.838], [1.834, 6.106, 19.711], [0.774, 7.947, 17.458], [1.476, 1.085, 19.745], [5.216, 3.063, 16.588], [5.78, 3.204, 18.63], [3.497, 7.402, 21.41], [9.457, 2.779, 16.533], [0.011, 8.649, 22.996], [5.261, 9.795, 23.423], [1.759, 0.745, 21.908], [7.009, 10.122, 21.604], [2.895, 10.351, 17.817], [6.979, 7.186, 17.757], [3.507, 10.126, 21.611], [2.19, 7.371, 16.252], [0.009, 3.402, 23.015], [4.822, 9.762, 17.777], [8.76, 7.352, 23.363], [-0.241, 2.338, 19.36], [8.759, 5.983, 21.895], [1.759, 5.989, 21.9], [3.636, 7.181, 19.433], [5.315, 0.759, 19.748], [5.262, 4.549, 23.434], [5.501, 9.088, 15.814], [0.709, 3.672, 17.919], [5.257, 7.355, 23.361], [0.011, 2.154, 21.428], [7.009, 3.4, 23.011], [7.017, 10.018, 18.06], [9.361, 8.852, 19.158], [8.758, 9.792, 23.421], [7.534, 2.009, 16.901], [7.404, 8.357, 19.3], [8.761, 0.739, 21.904], [5.195, 8.602, 19.397], [7.007, 7.396, 21.407], [0.094, 7.26, 19.333], [0.887, 7.846, 11.704], [7.243, 10.699, 15.749], [2.992, 7.763, 12.708], [3.238, 3.233, 17.13], [8.212, 8.185, 13.276], [4.078, 6.976, 15.01], [3.57, 2.026, 19.134], [1.995, 5.305, 16.0], [7.137, 10.573, 13.399], [4.368, 3.932, 14.748], [2.348, 9.065, 15.229], [9.812, 6.949, 14.89], [4.375, 7.554, 11.054], [3.24, 5.516, 13.751], [6.978, 5.034, 18.763], [0.574, 10.994, 14.548], [7.976, 1.998, 13.068], [0.97, 2.806, 15.572], [5.151, 1.126, 17.125]]}, "run_times": ["melt and quench of 2 cells with the learned potential PET-MAD, 64 runs (163 atoms): 2,431 to 6,362 s each on 4 vCPUs (AMD EPYC, Intel Xeon).", "r²SCAN relaxation, 128 runs (163 atoms): 152 to 1,458 s each on 16 vCPUs (AMD EPYC, Intel Xeon).", "HSE06 single point, 4 runs (163 atoms): 861 to 1,273 s each on 16 vCPUs (AMD EPYC, Intel Xeon)."]}